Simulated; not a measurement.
{"formula": "Np(OH)2Cl", "space_group": "P2_1/m", "property": "relaxed structure and formation energy", "method": {"name": "r²SCAN+U (U = 1 eV on Np)", "program": "dft", "known_error": "On 18 oxides and halides of Np and Pu in our tests, each left out of the fit of its elements' energies, it missed measured formation enthalpies by 0.04 eV per atom on average, but, partly against estimated enthalpies, it put some halides 0.05 to 0.27 too low."}, "notes": ["A learned potential took the relaxation's first steps, and DFT finished it. No distortion of lower symmetry was looked for, except any that an order of spins or orbitals brings, so the crystal may be unstable against one.", "The values with spin–orbit coupling rest on a further run, with no atom moved and the spins started along c. All the others leave it out.", "The hull is built from a list of measured and predicted phases of these elements, in the same method. Most of those were relaxed by a learned potential and then loosely by DFT, which in a few left the potential's cell as it was.", "The energies of the metals with a U, and of O₂, F₂ and Cl₂, each have a shift that is fitted to measured formation enthalpies.", "In our tests on halides, partly against estimated enthalpies, the method favoured trivalent Np too much, by up to 0.25 eV per atom, which bears on the energy above the hull.", "The formation energy leaves out zero-point energy, which matters with so much hydrogen.", "A label such as O1 counts that element's sites, in the structure's order.", "The formation energy is relative to Np's fitted energy, O₂'s fitted energy, H₂ molecules and Cl₂'s fitted energy.", "Our list of phases has no other structure of this formula, so none was compared.", "The moments on neptunium are the spins alone, without the orbital moment, which opposes the spin and is usually as large or larger. The real moments on neptunium, and their order, may be quite different, or they may vanish.", "Neptunium has no stable isotope, so this crystal is radioactive.", "Its gap is called direct or indirect in the zone of the magnetic cell, which is twice as large as the crystal's primitive cell and folds its bands.", "The formation energy isn't corrected for spin–orbit coupling.", "In our tests on NpO₂ and PuO₂, the gap in r²SCAN+U was 0.9 to 1.4 eV too narrow (against the measured gaps in McCleskey et al., J. Appl. Phys. 113, 013515, 2013).", "With spin–orbit coupling a gap in r²SCAN+U is usually too narrow, so it needn't be nearer the real one than the gap without.", "r²SCAN+U can choose the wrong magnetic order, or give one to a crystal that really has none."], "caution": "Some of these results are doubtful; see the notes after them.", "structure": {"cell": {"a": 6.287, "b": 3.94, "c": 6.876, "beta": 114.4}, "sites": [["Np", "2e", 0.1844, 0.25, 0.3659], ["O", "2e", 0.0817, 0.25, 0.6687], ["O", "2e", 0.6021, 0.25, 0.4228], ["H", "2e", 0.2071, 0.25, 0.8102], ["H", "2e", 0.6056, 0.25, 0.2837], ["Cl", "2e", 0.7459, 0.25, 0.9397]], "relaxed_in": "r²SCAN+U (U = 1 eV on Np)", "before_relaxation": {"source": "a calculated one from the Open Quantum Materials Database", "space_group": "P2_1/m", "cell": {"a": 6.228, "b": 3.936, "c": 6.754, "beta": 112.61}, "sites": [["Np", "2e", 0.1878, 0.25, 0.3628], ["O", "2e", 0.0748, 0.25, 0.6688], ["O", "2e", 0.6021, 0.25, 0.4142], ["H", "2e", 0.2007, 0.25, 0.8109], ["H", "2e", 0.6183, 0.25, 0.2755], ["Cl", "2e", 0.7426, 0.25, 0.9484]]}}, "values": {"formation_energy_eV_per_atom": -2.183, "energy_above_hull_meV_per_atom": 0, "band_gap_eV": 2.79, "gap_is_direct": false, "least_direct_gap_eV": 2.82, "density_g_per_cm3": 6.56, "volume_Å3_per_atom": 12.93, "magnetic_order": "antiferromagnetic", "kind_of_order_is_decided_in_this_method": true, "net_moment_μB_per_formula_unit": 0.0, "band_gap_with_spin_orbit_eV": 2.58, "dimensions_of_bonding": 3, "is_polar": false, "nearest_neighbours_Å": {"O–H": 0.97, "Np–O": 2.42, "H–Cl": 2.55}, "neighbours": {"Np": "6 O (1 at 2.42, 3 at 2.49 and 2 at 2.53 Å) and 3 Cl (2 at 3.04 and 1 at 3.08 Å)", "O1": "1 H at 0.97 Å and 3 Np (1 at 2.42 and 2 at 2.53 Å)", "O2": "1 H at 0.97 Å and 3 Np at 2.49 Å", "H1": "1 O at 0.97 Å, facing 2 Cl at 2.55 Å (O–H···Cl 120°)", "H2": "1 O at 0.97 Å, facing 1 Cl at 2.85 Å (O–H···Cl 165°)", "Cl": "2 H at 2.55 Å (bonded to other atoms) and 3 Np (2 at 3.04 and 1 at 3.08 Å)"}, "shortest_distances_of_other_pairs_Å": {"Np–Np": 3.94}, "lowest_mixture_of_other_formulas": [{"formula": "H2O", "space_group": "Cmc2_1", "share_of_atoms": 0.333, "formation_energy_eV_per_atom": -1.094, "structure_is_from": "the Materials Project"}, {"formula": "NpO2", "space_group": "Fm-3m", "share_of_atoms": 0.333, "formation_energy_eV_per_atom": -3.662, "structure_is_from": "the Materials Project"}, {"formula": "NpCl3", "space_group": "P6_3/m", "share_of_atoms": 0.222, "formation_energy_eV_per_atom": -2.461, "structure_is_from": "the Materials Project"}, {"formula": "H2", "share_of_atoms": 0.111}], "energy_above_that_mixture_meV_per_atom": -50}, "notes_on_the_results": {"notes": ["Through its 6 O and 3 Cl, Np shares faces with 2 Np, and edges with 6 Np.", "Occupations of the f shells' natural orbitals, out of 1 for each spin, with U = 1 eV on Np: Np, majority 1.00 × 2, 0.99, 0.98, 0.04, 0.03, 0.02 and minority 0.03 × 2, 0.02 × 3, 0.01 × 2. These 5f orbitals are found without spin–orbit coupling, which would mix them, so the real states are combinations of them.", "The electrons with a U may settle in several states, and this is the lowest that a search found in this cell."]}, "run_times": {"relaxation_and_ground_state": ["The learned potential PET-OMat, first guess at the structure, which DFT may not use (12 atoms): 7 s on 4 vCPUs (AMD EPYC).", "r²SCAN+U single point, 15 runs (spin-polarised): from 26 s (12 atoms, 60 k-points, light settings) to 60 s (24 atoms, 30 k-points, light settings) on 4 vCPUs (Intel Xeon), summing to 9.8 min.", "r²SCAN+U single point, 8 runs (spin-polarised): from 6 s (24 atoms, 24 k-points, light settings) to 80 s (24 atoms, 120 k-points) on 16 vCPUs, summing to 3.0 min.", "r²SCAN+U search for the lowest filling of the orbitals, 2 runs (spin-polarised, light settings): 21 s (12 atoms, 16 k-points) and 29 s (24 atoms, 2×2×2 k-mesh) on 4 vCPUs (Intel Xeon).", "r²SCAN+U relaxation (12 atoms, 60 k-points, spin-polarised, 9 steps): 73 s on 16 vCPUs (Intel Xeon).", "r²SCAN+U single point with band energies, 4 runs (24 atoms, spin-polarised): from 28 s (24 k-points, bands at 16 k-points) to 1.7 min (120 k-points, bands at 125 k-points) on 16 vCPUs (Intel Xeon), summing to 4.4 min.", "r²SCAN+U+SOC single point with band energies, 2 runs (24 atoms, 24 k-points): 4.2 min (bands at 16 k-points) and 16 min (with a search for the band edges over many further k-points) on 16 vCPUs (Intel Xeon).", "Together these used 8.3 vCPU-hours."]}}